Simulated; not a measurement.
{"series": "β-Hydride elimination from O2CH in Si(O2CH)Z3, in the gas", "what_changes": "the ligand Z, which stays", "about": "These values are gathered from the members' own records, and the series may have further members that aren't given here. A pair of members is compared in the methods that have both. The methods disagree on it if two put it in opposite orders, each by more than any stated margin, and it's otherwise too close to tell if one is within that margin. Signs are counted likewise. A percentage is null where the mean size is within the margin. Agreement between methods doesn't show that they're right.", "quantities": [{"quantity": "the reaction's enthalpy at 298 K, in kJ/mol", "methods_and_checks": ["Single points, in Gaussian bases, on PBE0-D3(BJ) structures, with shared vibrational and spin–orbit terms. CCSD(T) is in a triple-zeta basis, with MP2's correction to quadruple zeta. A member may never have been made. The check that follows covers only the members that are marked as within it. On 16 measured enthalpies of reductive elimination (of H2, CH4, SiH4 or a halogen, mostly from groups 13 and 14), ωB97M-V is off by a mean of 11 kJ/mol (3.7%), and passes the marks that were set beforehand."], "members": [{"member": "SiMe3(O2CH) (Z = Me)", "ωB97M-V": 87.9, "PBE0-D3(BJ)": 83.3, "r²SCAN-D4": 79.5, "ωB97M(2)": 79.6, "CCSD(T)": 83.6}, {"member": "SiF3(O2CH) (Z = F)", "ωB97M-V": 65.9, "PBE0-D3(BJ)": 62.3, "r²SCAN-D4": 61.0, "ωB97M(2)": 57.6, "CCSD(T)": 64.8}, {"member": "SiCl3(O2CH) (Z = Cl)", "ωB97M-V": 62.8, "PBE0-D3(BJ)": 57.4, "r²SCAN-D4": 55.0, "ωB97M(2)": 56.3, "CCSD(T)": 60.6}, {"member": "Si(NMe2)3(O2CH) (Z = NMe2, dimethylamido)", "ωB97M-V": 96.2, "PBE0-D3(BJ)": 90.4, "r²SCAN-D4": 87.7, "ωB97M(2)": 86.8, "CCSD(T)": 92.3}, {"member": "Si(OMe)3(O2CH) (Z = OMe, methoxo)", "ωB97M-V": 88.1, "PBE0-D3(BJ)": 83.4, "r²SCAN-D4": 80.9, "ωB97M(2)": 79.0, "CCSD(T)": 85.7}], "agreement": {"margin": 4.0, "all methods": {"on_each_member's_sign": {"agree": 5, "disagree": 0}, "on_each_pair's_order": {"agree": 8, "disagree": 0, "too_close_to_tell": 2}}, "PBE0-D3(BJ) against ωB97M-V": {"on_each_member's_sign": {"agree": 5, "disagree": 0}, "on_each_pair's_order": {"agree": 8, "disagree": 0, "too_close_to_tell": 2}, "mean_difference": -4.82, "mean_absolute_difference_as_percent_of_the_mean_size": 6.0, "mean_absolute_difference_in_changes_between_members_as_percent_of_their_mean_size": 5.8}, "r²SCAN-D4 against ωB97M-V": {"on_each_member's_sign": {"agree": 5, "disagree": 0}, "on_each_pair's_order": {"agree": 8, "disagree": 0, "too_close_to_tell": 2}, "mean_difference": -7.36, "mean_absolute_difference_as_percent_of_the_mean_size": 9.2, "mean_absolute_difference_in_changes_between_members_as_percent_of_their_mean_size": 9.4}, "ωB97M(2) against ωB97M-V": {"on_each_member's_sign": {"agree": 5, "disagree": 0}, "on_each_pair's_order": {"agree": 8, "disagree": 0, "too_close_to_tell": 2}, "mean_difference": -8.32, "mean_absolute_difference_as_percent_of_the_mean_size": 10.4, "mean_absolute_difference_in_changes_between_members_as_percent_of_their_mean_size": 7.4}, "CCSD(T) against ωB97M-V": {"on_each_member's_sign": {"agree": 5, "disagree": 0}, "on_each_pair's_order": {"agree": 8, "disagree": 0, "too_close_to_tell": 2}, "mean_difference": -2.78, "mean_absolute_difference_as_percent_of_the_mean_size": 3.5, "mean_absolute_difference_in_changes_between_members_as_percent_of_their_mean_size": 9.1}}}, {"quantity": "the saddle point's enthalpy over the separate reactants at 298 K, in kJ/mol", "methods_and_checks": ["Single points, in Gaussian bases, on PBE0-D3(BJ) structures, with shared vibrational and spin–orbit terms. CCSD(T) is in a triple-zeta basis, with MP2's correction to quadruple zeta. A member may never have been made. The check that follows covers only the members that are marked as within it. A check on 9 measured activation energies (of β-hydride elimination from alkyls of B, Al and Ga, and of the decay of SiH4, Si2H6 and GeH4) missed its marks, as only 5 gave a saddle in PBE0. With ωB97M-V added for such saddles, 9 of the same cases give one, and ωB97M-V is off by a mean of 10 kJ/mol (6.3%), and most on Si2H6, whose saddle lies under its products. Its changes between like molecules are 83% off, and too few are clear for a verdict."], "members": [{"member": "SiMe3(O2CH) (Z = Me)", "ωB97M-V": 234.9, "PBE0-D3(BJ)": 218.9, "r²SCAN-D4": 211.5, "ωB97M(2)": 235.9, "CCSD(T)": 240.7}, {"member": "SiF3(O2CH) (Z = F)", "ωB97M-V": 232.6, "PBE0-D3(BJ)": 218.5, "r²SCAN-D4": 210.5, "ωB97M(2)": 234.6, "CCSD(T)": 243.0}, {"member": "SiCl3(O2CH) (Z = Cl)", "ωB97M-V": 239.2, "PBE0-D3(BJ)": 221.0, "r²SCAN-D4": 214.3, "ωB97M(2)": 240.2, "CCSD(T)": 245.6}, {"member": "Si(NMe2)3(O2CH) (Z = NMe2, dimethylamido)", "ωB97M-V": 227.1, "PBE0-D3(BJ)": 211.3, "r²SCAN-D4": 202.9, "ωB97M(2)": 225.2, "CCSD(T)": 230.5}, {"member": "Si(OMe)3(O2CH) (Z = OMe, methoxo)", "ωB97M-V": 229.9, "PBE0-D3(BJ)": 215.2, "r²SCAN-D4": 204.7, "ωB97M(2)": 229.2, "CCSD(T)": 236.1}], "agreement": {"margin": 4.0, "all methods": {"on_each_member's_sign": {"agree": 5, "disagree": 0}, "on_each_pair's_order": {"agree": 4, "disagree": 0, "too_close_to_tell": 6}}, "PBE0-D3(BJ) against ωB97M-V": {"on_each_member's_sign": {"agree": 5, "disagree": 0}, "on_each_pair's_order": {"agree": 4, "disagree": 0, "too_close_to_tell": 6}, "mean_difference": -15.8, "mean_absolute_difference_as_percent_of_the_mean_size": 6.8, "mean_absolute_difference_in_changes_between_members_as_percent_of_their_mean_size": 32.5}, "r²SCAN-D4 against ωB97M-V": {"on_each_member's_sign": {"agree": 5, "disagree": 0}, "on_each_pair's_order": {"agree": 5, "disagree": 0, "too_close_to_tell": 5}, "mean_difference": -24.0, "mean_absolute_difference_as_percent_of_the_mean_size": 10.3, "mean_absolute_difference_in_changes_between_members_as_percent_of_their_mean_size": 26.4}, "ωB97M(2) against ωB97M-V": {"on_each_member's_sign": {"agree": 5, "disagree": 0}, "on_each_pair's_order": {"agree": 7, "disagree": 0, "too_close_to_tell": 3}, "mean_difference": 0.28, "mean_absolute_difference_as_percent_of_the_mean_size": 0.6, "mean_absolute_difference_in_changes_between_members_as_percent_of_their_mean_size": 32.5}, "CCSD(T) against ωB97M-V": {"on_each_member's_sign": {"agree": 5, "disagree": 0}, "on_each_pair's_order": {"agree": 6, "disagree": 0, "too_close_to_tell": 4}, "mean_difference": 6.44, "mean_absolute_difference_as_percent_of_the_mean_size": 2.8, "mean_absolute_difference_in_changes_between_members_as_percent_of_their_mean_size": 50.0}}}]}